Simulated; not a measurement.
{"formula": "MgSe2", "space_group": "R-3m", "property": "electric field gradients and quadrupole couplings", "method": {"name": "r²SCAN", "program": "dft", "known_error": "In our tests on 74 crystals, 83 quadrupole couplings of various elements lay typically 10% from the measured ones, and within 25% four times in five, though small ones can be far off."}, "notes": ["The gradients are for atoms at rest. Vzz is the tensor's principal value of largest size. A coupling is the size of eQVzz/h, for the isotope's tabulated quadrupole moment Q (Stone, IAEA, INDC(NDS)-0833, 2021)."], "caution": "The crystal's structure or ground state is in some doubt; see the notes after the results.", "values": {"sites": {"Mg": {"Vzz_1e21_V_per_m2": 0.47, "asymmetry": 0.0, "Vzz_axis": "along c", "isotope": "25Mg", "quadrupole_coupling_size_MHz": 2.24, "highest_NQR_line_MHz": 0.672}, "Se": {"Vzz_1e21_V_per_m2": 55.4, "asymmetry": 0.0}}}, "structure": {"cell": {"a": 4.176, "c": 14.786}, "sites": [["Mg", "3a", 0, 0, 0], ["Se", "6c", 0, 0, 0.4196]], "relaxed_in": "r²SCAN", "starting_structure": "a guess, made by putting other elements into another crystal's structure, and relaxing or resizing it with learned potentials"}, "ground_state": {"method": "r²SCAN", "program": "dft", "energy_above_hull_meV_per_atom": 117, "magnetic_order": "none"}, "notes_on_the_results": {"notes": ["The remaining notes are on the crystal's structure and ground state.", "The crystal lies 117 meV per atom above another structure of this formula, one from the Materials Project in space group Pa-3.", "In r²SCAN, a gap as narrow as this crystal's is often half the real one, or less."]}, "run_times": {"this_property": ["r²SCAN single point with electric field gradients (3 atoms, 675 k-points): 7 s on 4 vCPUs (Intel Xeon)."]}}